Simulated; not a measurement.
{"series": "Knocking atoms off bare α-MoO₃(010), along the normal", "what_changes": "the kicked atoms", "about": "These values are gathered from the members' own records, and the series may have further members that aren't given here. A pair of members is compared in the methods that have both. The methods disagree on it if two put it in opposite orders, each by more than any stated margin, and it's otherwise too close to tell if one is within that margin. Signs are counted likewise. A percentage is null where the mean size is within the margin. Agreement between methods doesn't show that they're right.", "quantities": [{"quantity": "the least kick that takes it off, in eV", "methods_and_checks": ["Molecular dynamics in r²SCAN in VASP, on few k-points, with each threshold found to within 3%. Where surfaces are compared, each has one site, chosen for its few bonds to the host, and beside a foreign atom if any is. It needn't be the easiest site. A group's atoms all get the same velocity, and the threshold for a recoil of just one of them could be quite different. A sample was searched again in other functionals. Three thresholds in r²SCAN were checked against electron-beam damage. A threshold's largest part is the energy to free an atom, which was checked by 24 elements' cohesive energies, without zero-point or spin–orbit terms. In r²SCAN those are a mean of 0.36 eV (6%) off, and the differences between elements 0.51 eV (25%), of which 94% have the right sign. The three thresholds meet the marks that were set beforehand, and those differences miss theirs, of 20%. Neither check has a surface of this sort, so it's unchecked."], "members": [{"member": "MoO from atom 54, with 5 bonds to O", "note": "MoO₂ leaves. Its own record lists doubts.", "r²SCAN": 22.1}, {"member": "O from atom 45, with 2 bonds to Mo", "r²SCAN": 10.1}, {"member": "O from atom 63, with 1 bond to Mo", "note": "Its own record lists doubts.", "r²SCAN": 7.25}]}, {"quantity": "the frozen removal energy, in eV", "methods_and_checks": ["In VASP, on few k-points. The energy to take the kicked atoms far away with every atom frozen, theirs and the slab's, as single points on the r²SCAN structure. The slab and the free atoms are each neutral, and each the lowest that a few starting spins led to. The other methods start from r²SCAN's electronic states, and only rVV10 has long-range dispersion. Nothing relaxes, so it's more than a desorption energy. It can't be measured."], "members": [{"member": "MoO from atom 54, with 5 bonds to O", "note": "Its own record lists doubts.", "r²SCAN": 17.08, "r²SCAN+rVV10": 17.42, "PBEsol": 18.02, "RPBE": 15.71, "HSE06": 16.36}, {"member": "O from atom 45, with 2 bonds to Mo", "r²SCAN": 7.17, "r²SCAN+rVV10": 7.29, "PBEsol": 7.84, "RPBE": 6.71, "HSE06": 6.65}, {"member": "O from atom 63, with 1 bond to Mo", "note": "Its own record lists doubts.", "r²SCAN": 6.81, "r²SCAN+rVV10": 6.88, "PBEsol": 7.63, "RPBE": 6.77, "HSE06": 6.23}], "agreement": {"margin": 0.1, "all methods": {"on_each_member's_sign": {"agree": 3, "disagree": 0}, "on_each_pair's_order": {"agree": 2, "disagree": 0, "too_close_to_tell": 1}}, "r²SCAN+rVV10 against r²SCAN": {"on_each_member's_sign": {"agree": 3, "disagree": 0}, "on_each_pair's_order": {"agree": 3, "disagree": 0}, "mean_difference": 0.177, "mean_absolute_difference_as_percent_of_the_mean_size": 1.7, "mean_absolute_difference_in_changes_between_members_as_percent_of_their_mean_size": 2.6}, "PBEsol against r²SCAN": {"on_each_member's_sign": {"agree": 3, "disagree": 0}, "on_each_pair's_order": {"agree": 3, "disagree": 0}, "mean_difference": 0.81, "mean_absolute_difference_as_percent_of_the_mean_size": 7.8, "mean_absolute_difference_in_changes_between_members_as_percent_of_their_mean_size": 2.6}, "RPBE against r²SCAN": {"on_each_member's_sign": {"agree": 3, "disagree": 0}, "on_each_pair's_order": {"agree": 2, "disagree": 0, "too_close_to_tell": 1}, "mean_difference": -0.623, "mean_absolute_difference_as_percent_of_the_mean_size": 6.0, "mean_absolute_difference_in_changes_between_members_as_percent_of_their_mean_size": 13.0}, "HSE06 against r²SCAN": {"on_each_member's_sign": {"agree": 3, "disagree": 0}, "on_each_pair's_order": {"agree": 3, "disagree": 0}, "mean_difference": -0.607, "mean_absolute_difference_as_percent_of_the_mean_size": 5.9, "mean_absolute_difference_in_changes_between_members_as_percent_of_their_mean_size": 1.9}}}]}